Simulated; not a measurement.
{"formula": "Sr2IrIn3", "space_group": "P6_3/mmc", "property": "Mössbauer parameters", "of": {"nucleus": "193Ir"}, "method": {"name": "r²SCAN", "program": "dft", "known_error": "These runs use's own PAW data, which differ from the ground state's."}, "notes": ["Spin–orbit coupling is left out, which can move the gradients at and beside Ir and In. In our tests it moved some heavy elements' by next to nothing, and Bi's in Bi₂Se₃ by over half."], "structure": {"cell": {"a": 6.096, "c": 9.36}, "sites": [["Sr", "4f", "1/3", "2/3", 0.0527], ["Ir", "2a", 0, 0, 0], ["In", "6h", 0.8396, 0.6792, 0.25]], "relaxed_in": "r²SCAN", "starting_structure": "a guess, made by putting other elements into a known structure and scaling its cell"}, "values": {"sites": {"Ir": {"isomer_shift_mm_per_s": -0.64, "quadrupole_splitting_mm_per_s": -0.57, "Vzz_1e21_V_per_m2": -3.7, "asymmetry": 0, "Vzz_axis": "along c"}}}, "ground_state": {"method": "r²SCAN", "program": "dft", "energy_above_hull_meV_per_atom": 58, "magnetic_order": "none"}, "notes_on_the_results": {"notes": ["The parameters are for atoms at rest. Velocities are for the γ ray of 73 keV. The splitting has the sign of eQVzz, for the ground level's tabulated quadrupole moment Q of +751 mb (Stone, IAEA, INDC(NDS)-0833, 2021).", "At Ir, a coarser mesh of k-points changes the quadrupole splitting by 0.12 mm/s.", "By Löwdin's projections in the DFT code, Ir's d orbitals hold 8.14 electrons, and dxy + dx²−y² − (dxz + dyz)/2 − dz² is +0.13, with z along the axis of Vzz. These counts move charge from anions to cations, so they compare only between sites with like neighbours, and to about 0.03 electron. A positive imbalance makes Vzz more positive, but uneven p orbitals, which aren't counted, often outweigh it.", "The isomer shift is against Ir metal, from the density at the nucleus by a straight line that is fitted to the measured shifts of 7 sites. So few sites make the known error itself unsure, and five of them are complex ions, which we calculated in salts of our own choice."]}, "run_times": {"this_property": ["r²SCAN single point with electric field gradients (12 atoms, 847 k-points): 72 s on 4 vCPUs (Intel Xeon).", "r²SCAN single point with electric field gradients on a coarser k-mesh as a check (12 atoms, 384 k-points): 26 s on 4 vCPUs (Intel Xeon).", "r²SCAN single point (12 atoms, 384 k-points): 24 s on 4 vCPUs (AMD EPYC).", "Together these used 8.1 vCPU-minutes."]}}